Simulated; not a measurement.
{"step": "CH3NH* → CH3* + NH*", "face": "ε-TaN(10-11)", "about": "Part of a network of reactions for the thermal atomic layer deposition of TaN on itself. The slab was cut from the crystal at rev-vdW-DF2's lattice (a = 5.210, c = 2.913 Å), and is 9.2 Å thick, with its lowest 58% of atoms held and N outermost. In rev-vdW-DF2 it had the lowest surface energy of 12 endings with the film's own formula, of 4 low-index faces that aren't polar, each in its smallest cell. In rev-vdW-DF2's tests of this slab with Cl, CO and an adatom, a finer k-mesh than the energies' moved an energy of adsorption by up to 0.02 eV (0.7%), a wider cell (where the site was the same) by 0.006 eV (0.3%), and more held layers by 0.03 eV (1.1%), where the percentages are of those energies' mean size. Vibrations are taken on a rigid slab, so by the reduced mass the stretch of a bond to one of its N, other than H's, can be a quarter or more too low. The film is taken to be this form of the crystal, though it may grow in another, or be amorphous.", "method": "Plane-wave PAW DFT in our DFT code. rev-vdW-DF2 made the structures and vibrations, from starts that learned potentials proposed, and r²SCAN+rVV10, optB88-vdW and RPBE are single points on those structures. optB88-vdW is close kin to rev-vdW-DF2, so their agreement shows little, and RPBE has no dispersion, so it binds large fragments too weakly. A star marks what is adsorbed. Each fragment is alone in its cell on a clean face, where a film that grows is crowded and rough. Energies are electronic, with no zero-point energy unless they say so. The slab is Ta48N48, with its lowest 56 atoms held, in a cell of 1.12 nm² by 25 Å, with a dipole correction. Its k-mesh is 2×2 shifted for structures and 3×3 shifted for energies, which are extrapolated from a Gaussian smearing of 0.2 eV. Each energy had a search for lower electronic states. rev-vdW-DF2's also tested for a magnet, and the other methods have spin only where it found one. Wavenumbers are with the slab held still, so by the reduced mass the stretch of a bond to one of its atoms is too low, by up to about half where that atom is much the lighter. Reactants and products are each at their lowest found, and apart, from runs that aren't among those timed here. Atoms count as bonded within 1.22 times the sum of their covalent radii plus 0.1 Å, and hollows of different stacking aren't told apart.", "search": "The learned potential PET-MAD began 18 scans and 40 guesses with the bonds half made, and refined the lowest, which it also tried at 24 other places. Another learned potential climbed from 32 copies of the lowest tops. DFT tried 2 of the lowest paths, and a lower one may exist. Moves between sites and conformers are taken to be faster than the step. One calculator jumped between all these structures, which is the likely cause of any warning on its trajectory's energy.", "known_errors": ["Against 15 barriers of small molecules on Ru, Rh, Ir and NiAl, derived from measurements (three are those of functionals that match molecular beams, one of them RPBE), the mean absolute error was 0.41 eV (46% of the mean size) in rev-vdW-DF2, 0.50 (55%) in r²SCAN+rVV10, 0.35 (39%) in optB88-vdW and 0.16 (18%) in RPBE. On average rev-vdW-DF2 put the 7 from the gas 0.56 eV (77%) too low, the 5 splittings on the surface 0.29 eV (31%) too low and the 3 recombinations 0.28 eV (22%) too high. In rev-vdW-DF2, 29 differences between them of over 0.2 eV (0.87 on average) were 58% off, and 86% had the right sign. So rev-vdW-DF2 missed our pass mark (0.2 eV and 25%, with differences under 50% off and 85% right in sign). RPBE met it. Trends between faces are barely tested. No measured case had a halogen, a precursor or a large ligand, or was on Mo or a silicide.", "A random 162 steps were searched again on PET-MAD alone, about three times as hard and from another seed. In rev-vdW-DF2 its top was over 0.1 eV lower (about 14% of a typical barrier) in 24, and that much higher in 11. Only 10 of the lower ones were converged saddles that lead to the products, and those were at most 0.5 eV lower.", "As a test of the program alone, VASP made r²SCAN+rVV10 single points on the same structures for 1099 steps of smaller fragments without spin. Its barriers differed from our DFT code's by a mean 0.004 eV (0.6% of their mean size), and by at most 0.03."], "outcome": "The top is a saddle that was converged on DFT's forces, with a negative curvature along its mode. DFT relaxations from its two sides gave the structures before and after it. Those could stop at 0.05 eV/Å, so either may be a shelf and no true minimum.", "top_above_the_reactants_eV": {"rev-vdW-DF2": 1.31, "r²SCAN+rVV10": 1.38, "optB88-vdW": 1.33, "RPBE": 1.39, "range": "0.08 eV, 6% of their mean size (0.07 eV without RPBE)"}, "reaction_energy_eV": {"rev-vdW-DF2": -0.91, "r²SCAN+rVV10": -1.06, "optB88-vdW": -0.98, "RPBE": -0.94, "range": "0.15 eV, 15% of their mean size (0.15 eV without RPBE)", "signs": "agree"}, "rates": {"about": "By transition-state theory, at kT/h over the highest in free energy of the top and the two sides, with no tunnelling, diffusion or count of equivalent paths. Where two fragments meet, a constant is per site, and is to be multiplied by both coverages. The adsorbate's atoms vibrate harmonically on a rigid slab, with imaginary modes and those under 50 cm⁻¹ raised to that, which understates the entropy of what is loosely bound.", "°C": [200, 300, 400], "forward": {"rev-vdW-DF2_zero_point_change_to_the_top_eV": -0.13, "rev-vdW-DF2_prefactor_over_the_top_at_300_°C_per_s": "6.3e+12", "log10_rate_constant_per_s": {"rev-vdW-DF2": [0.1, 2.4, 4.0], "r²SCAN+rVV10": [-0.6, 1.8, 3.5], "optB88-vdW": [0.0, 2.3, 3.9], "RPBE": [-0.7, 1.7, 3.4], "range": [0.8, 0.7, 0.6], "range_without_RPBE": [0.7, 0.6, 0.5]}}, "backward": {"rev-vdW-DF2_zero_point_change_to_the_top_eV": 0.04, "rev-vdW-DF2_prefactor_over_the_top_at_300_°C_per_s": "2.1e+12", "log10_rate_constant_per_s": {"rev-vdW-DF2": [-11.7, -7.5, -4.6], "r²SCAN+rVV10": [-14.0, -9.4, -6.2], "optB88-vdW": [-12.6, -8.3, -5.2], "RPBE": [-12.9, -8.5, -5.4], "range": [2.3, 1.9, 1.6], "range_without_RPBE": [2.3, 1.9, 1.6]}}}, "in_rev-vdW-DF2": {"apart": {"CH3NH*": "N to 2 Ta", "CH3*": "C to 1 Ta", "NH*": "N to 3 Ta"}, "along_the_path": {"before": {"eV_against_the_top_on_the_structures_mesh": -1.16, "parting_C1–N5_Å": 1.49, "bonded": "N to 2 Ta"}, "top": {"eV_against_the_top_on_the_structures_mesh": 0.0, "parting_C1–N5_Å": 1.92, "bonded": "C to 1 Ta; H to 1 Ta; N to 2 Ta"}, "after": {"eV_against_the_top_on_the_structures_mesh": -1.88, "parting_C1–N5_Å": 2.81, "bonded": "C to 1 Ta; N to 3 Ta"}}, "at_the_top": {"bonds_to_the_slab_Å": {"C1–Ta(s)": [2.41], "H3–Ta(s)": [2.25], "N5–Ta(s)": [2.1, 2.29]}, "own_bonds_Å": {"C1–H2": 1.09, "C1–H3": 1.13, "C1–H4": 1.09, "N5–H6": 1.02}, "bader_charge_e": -0.79, "bader_charges_e": {"C1": -0.14, "H2": 0.07, "H3": 0.01, "H4": 0.04, "N5": -1.16, "H6": 0.39}, "work_function_eV": {"clean": 4.28, "with_it": 3.82}, "d_band_centre_of_the_bonded_atoms_when_clean_eV": 0.88, "largest_move_of_a_slab_atom_Å": 0.16, "wavenumbers_cm-1": "667i 106 169 260 306 312 529 623 767 818 980 1168 1332 1396 2672 3038 3130 3442", "structure_Å": "C1 0.00 0.00 1.77; H2 -1.07 -0.16 1.93; H3 0.15 1.07 1.46; H4 0.65 -0.21 2.62; N5 0.37 -1.53 0.67; H6 0.70 -2.06 1.48; Ta(s) 0.87 0.16 -0.47; Ta(s) -1.16 -2.42 -0.78"}}, "run_times": ["a search for a fragment's poses with the learned potential PET-MAD (102 atoms): 276 s on 16 vCPUs (AMD EPYC).", "a search for a step's saddles with the learned potential PET-MAD (102 atoms): 920 s on 16 vCPUs (AMD EPYC).", "rev-vdW-DF2 search for a saddle and its ends in our DFT code, with the learned potential PET-MAD choosing the steps (102 atoms): 1,164 s on 16 vCPUs (AMD EPYC).", "rev-vdW-DF2 relaxation of a slab in our DFT code (96 atoms): 72 s on 16 vCPUs (AMD EPYC).", "rev-vdW-DF2 single point on a slab in our DFT code, with a search for lower electronic states, 3 runs (96 to 102 atoms): 51 to 1,028 s each on 16 vCPUs (AMD EPYC, Intel Xeon).", "r²SCAN+rVV10 single point on a slab in our DFT code, with a search for lower electronic states, 2 runs (96 to 102 atoms): 253 to 514 s each on 16 vCPUs (AMD EPYC, Intel Xeon).", "optB88-vdW single point on a slab in our DFT code, with a search for lower electronic states, 2 runs (96 to 102 atoms): 78 to 150 s each on 16 vCPUs (AMD EPYC, Intel Xeon).", "RPBE single point on a slab in our DFT code, with a search for lower electronic states, 2 runs (96 to 102 atoms): 133 to 153 s each on 16 vCPUs (AMD EPYC, Intel Xeon).", "searches for saddles and their ends with a learned potential, and not DFT (102 atoms): 21 s on one shared H100.", "rev-vdW-DF2 force constants of an adsorbate by finite differences in our DFT code (102 atoms): 904 s on 16 vCPUs (AMD EPYC)."]}